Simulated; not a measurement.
{"formula": "ScZr2", "space_group": "P6/mmm", "property": "plasma frequency and Fermi velocity", "method": {"name": "r²SCAN", "program": "The DFT code and BoltzTraP2 26.3.1", "known_error": "In our tests on 28 metals, its plasma frequencies missed the measured ones by 13% in the median and were mostly too high, most of all in the magnets Fe and FeSn, at 1.7 and 2.6 times the measured."}, "notes": ["BoltzTraP2 interpolated the bands from 555 irreducible k-points. The sums over the Fermi surface are at 300 K, without spin–orbit coupling. The plasma frequency is Drude's, unscreened. All electrons are taken to have one mean free path λ, which isn't calculated. Correlations that make electrons heavier are left out."], "values": {"plasma_frequency_eV": 3.86, "rms_fermi_velocity_1e5_m_per_s": 3.45, "resistivity_times_mean_free_path_1e-16_ohm_m2": 12.5, "lowest_plasma_frequency_eV": 3.45, "highest_plasma_frequency_eV": 4.58, "resistivity_times_mean_free_path_along_best_axis_1e-16_ohm_m2": 10.7, "resistivity_times_mean_free_path_along_worst_axis_1e-16_ohm_m2": 13.7}, "structure": {"cell": {"a": 5.013, "c": 3.174}, "sites": [["Sc", "1a", 0, 0, 0], ["Zr", "2d", "1/3", "2/3", 0.5]], "relaxed_in": "r²SCAN", "starting_structure": "a calculated one from the Alexandria database"}, "ground_state": {"method": "r²SCAN", "program": "dft", "energy_above_hull_meV_per_atom": 11, "magnetic_order": "none"}, "notes_on_the_results": {"notes": ["The plasma frequency is 3.45 eV in the ab plane and 4.58 along c, with a root mean square of 3.86. On their own k-mesh, these sums have 1.11 states per eV and atom at the Fermi level.", "The resistivity times λ is 13.7 × 10⁻¹⁶ Ω m² in the ab plane and 10.7 along c, with a harmonic mean of 12.5."]}, "run_times": {"this_property": ["r²SCAN single point with band energies, 5 runs (3 atoms, 768 k-points): from 8 s (bands at 96 k-points) to 21 s (bands at 555 k-points) on 4 vCPUs (Intel Xeon), summing to 62 s.", "BoltzTraP2, band interpolation and Boltzmann transport, 3 runs (3 atoms, 5 bands): from 5 s (96 irreducible k-points) to 6 s (555 irreducible k-points) on 4 vCPUs (Intel Xeon), summing to 17 s.", "Together these used 5.3 vCPU-minutes."]}}